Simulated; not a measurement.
{"film": "amorphous InGaZnO₄ of low density (4.75 g/cm³)", "defect": "an added H₂ molecule", "method": "Plane-wave PAW DFT in our DFT code, at the one k-point (¼, ¼, ¼) and at the film's own fixed lattice. r²SCAN found the structures, with the middle of a smooth cutoff at 330 eV in the searches and then at 540 eV. HSE06, DD-PBE0 and HISS are single points at those structures, at 510 eV. DD-PBE0 has 1/ε∞ = 0.337 of exact exchange, by the film's calculated ε∞, and HISS is a double range-separated hybrid. An even number of electrons was relaxed without spin, and then tested for a lower magnetic state in r²SCAN, but in the hybrids only at saddles with a narrow gap. \"HSE06, relaxed\" is no single point, but has each structure converged again in HSE06. At each charge DFT relaxed starting structures about the site, and for a full shell that stayed there a learned potential proposed more. The lowest form at the site was taken, which needn't be the lowest in the cell. Where hops were searched, it then settled, step by step, into any lower minimum that it reaches with its electrons kept, either over less than 0.2 eV or, if that minimum is no hop away, by a way no higher than its lowest hop. Values are for the settled form unless they say otherwise. Only intact H₂ was searched, and a split pair may lie lower. Its turning is treated as a harmonic vibration, which is crude in a wide void. A formation energy has the Fermi level at the conduction edge, counts O from ½O₂ and H from ½H₂ at rest, and has Kumagai and Oba's correction for a charge's images. A level (q/q′) is the Fermi level at which those charges tie. Levels are counted from the same method's conduction edge in the perfect cell, with its atoms at rest, so a negative one is in the gap and a positive one in the band. A hop moves an O or H by over 1.5 Å to another site, or changes what an H is bonded to. It keeps any trapped electrons at every minimum and saddle on its way, and in r²SCAN has a barrier back of at least 0.15 eV. Its barrier is r²SCAN's highest saddle over the start, with no zero-point energy or correction for images. Where it has several, those within 0.1 eV of that one were tested too, and some lower ones, as where its prefactor is large. Its rate adds the waiting time over any of them that lengthens the wait by a quarter or more in some method. An untested one may still be the slowest. A rate is along that one way, and counts no time in any minimum but the start. A hop's end may fall further. A single hop may be undone, so these aren't the activation energies of diffusion. Rates are from harmonic transition-state theory with quantum modes and no thermal expansion, times Skodje and Truhlar's tunnelling factor for a parabolic barrier. A prefactor is one saddle's rate divided by exp(−barrier/kT), so it includes the zero-point energy, which the barrier leaves out. Every method's rate has r²SCAN's prefactor, in which any other mode within 15 cm⁻¹ of zero counts as 15. A site that has no such form, as one that traps nothing, has no value. A hop is a site's lowest of its sort in r²SCAN, even where the defect would sooner ionise. A site has no value where none of that sort was converged, and may have none where its search suggests a lower one, so those that have one needn't be typical. Nor has it one in a method in which the hop is shallow, with a filled level at its start or a counted saddle over the conduction edge or within 0.3 eV of it. Two sites of a cell that give the same values, as where they lead to one form, count once. Each quantity is over the sites that have it in all the methods shown, and a method that lacks over a fifth of its sites isn't shown. Sites are grouped by the metals about the vacant site, the hydroxyl's O or the hydride, and for a level about the O that was taken out.", "film's_making": "The film is modelled by 8 cubic, periodic and stoichiometric cells of 168 atoms, with no surface and no hydrogen of their own. A learned potential cooled each from a melt, at 10 K/ps from 1,900 to 700 K, in a swollen box that it then released, which left it less dense, with wider voids. r²SCAN relaxed the cells to zero pressure, though a cube keeps a shear stress of about 1 GPa, and aged them: it put a vacancy (neutral, and +2) or a proton at each O, or a hydride beside each metal atom, relaxed, undid that and relaxed again, and kept any form that was over 0.04 eV lower with no O–O or metal–metal bond. A wider search can still find lower ones. A sputtered or ALD film isn't made so, and its structure may differ.", "known_errors": {"levels": "At 34 sites r²SCAN's search was repeated with twice the effort and another seed. Of their 60 forms, 49 kept their energy within 0.05 eV. Seven came out lower, by up to 0.4 eV (about 30% of r²SCAN's gap), and four higher, by up to 0.75. Forms in five compositions were relaxed again in cells eight times as large, in r²SCAN at the lower cutoff and with no new search. Some bare vacancies then gave their electrons to the band, and fell by 0.4 to 1.5 eV (30% of r²SCAN's gap or more), so the small cell can hold forms that a film wouldn't. They were all three neutral ones whose filled level lay within 0.3 eV of the conduction edge, three of 13 from there to 0.7, and seven of nine at +1 within 0.6, but none of 13 deeper forms. With electrons kept at the defect, 39 levels moved by 0.05 eV (root mean square; 4% of that gap), and 81 formation energies by 0.06, but 20 others, in which more than five atoms move over 0.5 Å, by 0.18 (15%). At the same structures, 16 r²SCAN levels differed in VASP by 0.04 eV, and 40 formation energies by 0.07 (root mean squares; 3 and 5% of the gap). From each method's conduction edge, 29 levels lay on average 0.57 eV higher in r²SCAN than in the RPA with G₀W₀'s edge, and 0.40 higher in HSE06 (19 and 14% of G₀W₀'s gap). DD-PBE0's and HISS's differed from the RPA's by 2 and 5% of it (root mean squares), though their gaps are 17% wider.", "hops": "At 34 sites r²SCAN's search was repeated with twice the effort and another seed. Of their 50 lowest barriers, 37 stayed within 0.05 eV. The rest moved by a median of 24%, and three several-fold, mostly as the defect began in another form. At the full cutoff and with opposite finite differences, 12 hops' r²SCAN prefactors moved by 0.08 of a decade (root mean square; 20%), but the harmonic approximation itself wasn't tested. Converged again in cells eight times as large, in r²SCAN at the lower cutoff, 61 barriers moved by 0.10 eV (root mean square; 12% of their mean), and most where the defect rearranges the film widely. Nine more had saddles whose filled level lay over r²SCAN's conduction edge or within 0.3 eV of it, and at least four of those ionised. Even with their electrons kept at the defect, the nine fell by 25% on average (17% in HSE06 at those structures), and two by over 75%. At the same structures, 31 r²SCAN barriers differed in VASP by 0.05 eV (root mean square; 6%). Against the RPA at the same structures, 36 barriers of defects with H were on average 12% lower in r²SCAN, and 7 to 8% in HSE06 and DD-PBE0, while HISS's scattered by 12%. For 24 of bare vacancies, the root mean square difference was 5% in HSE06 and DD-PBE0, 10% in r²SCAN and 14% in HISS."}, "lab_check": {"levels": "We found no measured energy of H₂ in such a film, so that is unchecked. In crystalline ZnO, r²SCAN's harmonic H–H stretch was 1.4% under the one that measured lines imply.", "hops": "We found no measured barrier or rate that is known to be this defect's, so these values are unchecked. Models of films' anneals and transistors' drift that were built on like calculations have missed their tests against measurements."}, "density_g/cm³": 4.75, "sites": "8 in 8 cells, each chosen beside its cell's widest void", "mean_gap_eV": {"r²SCAN": 1.49, "HSE06": 2.61, "DD-PBE0": 4.15, "HISS": 3.47, "HSE06, relaxed": 2.66}, "the formation energy at charge 0, where H₂ stays whole, in eV": {"sites": 5, "mean": {"r²SCAN": -0.13, "HSE06": -0.09, "DD-PBE0": -0.09, "HISS": -0.1, "HSE06, relaxed": -0.09}, "standard_deviation": {"r²SCAN": 0.04, "HSE06": 0.03, "DD-PBE0": 0.03, "HISS": 0.03, "HSE06, relaxed": 0.03}, "least": {"r²SCAN": -0.19, "HSE06": -0.13, "DD-PBE0": -0.14, "HISS": -0.15, "HSE06, relaxed": -0.13}, "most": {"r²SCAN": -0.1, "HSE06": -0.06, "DD-PBE0": -0.06, "HISS": -0.07, "HSE06, relaxed": -0.07}}, "the barrier of the lowest hop found at charge 0 (from H₂ to one H on metal and a hydroxyl), in eV": {"sites": 5, "mean": {"r²SCAN": 0.35, "HSE06": 0.37, "DD-PBE0": 0.4, "HISS": 0.43, "HSE06, relaxed": 0.37}, "standard_deviation": {"r²SCAN": 0.1, "HSE06": 0.08, "DD-PBE0": 0.07, "HISS": 0.04, "HSE06, relaxed": 0.09}, "least": {"r²SCAN": 0.27, "HSE06": 0.29, "DD-PBE0": 0.33, "HISS": 0.39, "HSE06, relaxed": 0.29}, "most": {"r²SCAN": 0.48, "HSE06": 0.5, "DD-PBE0": 0.51, "HISS": 0.5, "HSE06, relaxed": 0.5}}, "log10 of the rate per second of the lowest hop found at charge 0 (from H₂ to one H on metal and a hydroxyl), at 100 °C": {"sites": 5, "mean": {"r²SCAN": 7.1, "HSE06": 6.9, "DD-PBE0": 6.5, "HISS": 6.1, "HSE06, relaxed": 6.9}, "standard_deviation": {"r²SCAN": 1.9, "HSE06": 1.7, "DD-PBE0": 1.5, "HISS": 1.2, "HSE06, relaxed": 1.7}}, "log10 of the rate per second of the lowest hop found at charge 0 (from H₂ to one H on metal and a hydroxyl), at 250 °C": {"sites": 5, "mean": {"r²SCAN": 8.3, "HSE06": 8.2, "DD-PBE0": 7.9, "HISS": 7.6, "HSE06, relaxed": 8.2}, "standard_deviation": {"r²SCAN": 1.4, "HSE06": 1.3, "DD-PBE0": 1.2, "HISS": 0.9, "HSE06, relaxed": 1.3}}, "log10 of the rate per second of the lowest hop found at charge 0 (from H₂ to one H on metal and a hydroxyl), at 400 °C": {"sites": 5, "mean": {"r²SCAN": 9.0, "HSE06": 8.9, "DD-PBE0": 8.6, "HISS": 8.4, "HSE06, relaxed": 8.8}, "standard_deviation": {"r²SCAN": 1.2, "HSE06": 1.1, "DD-PBE0": 1.0, "HISS": 0.8, "HSE06, relaxed": 1.1}}}